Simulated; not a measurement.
{"formula": "YPd2Ga2", "space_group": "I4/mmm", "property": "relaxed structure and formation energy", "method": {"name": "r²SCAN", "program": "dft", "known_error": "On alloys and other crystals with few anions or none in our tests, it missed measured formation enthalpies by 0.05 eV per atom and volumes by 1.5% on average. Its competing phases and elements may have used any of our builds. Put on one zero, their energies agreed within 0.13 meV per atom in nine of ten, but about one magnetic run in fifty ended in another state."}, "notes": ["A learned potential took the relaxation's first steps, and DFT finished it. No distortion of lower symmetry was looked for, except any that an order of spins or orbitals brings, so the crystal may be unstable against one.", "The hull is built from a list of measured and predicted phases of these elements, in the same method. Most of those were relaxed by a learned potential and then loosely by DFT, which in a few left the potential's cell as it was.", "In our tests the cohesive energies of 22 transition metals missed by 0.4 eV per atom on average, and a compound carries its elements' errors in proportion.", "The states at the Fermi level are averaged over about 0.1 eV.", "The formation energy is relative to hcp Y (ferromagnetic in r²SCAN, unlike the real metal; the moments lower that metal by about 40 meV per Y atom), fcc Pd (ferromagnetic in r²SCAN, unlike the real metal; the moments lower that metal by about 10 meV per Pd atom) and α-Ga."], "values": {"formation_energy_eV_per_atom": -0.757, "energy_above_hull_meV_per_atom": 97, "cohesive_energy_eV_per_atom": 4.36, "band_gap_eV": 0.0, "states_at_fermi_level_per_eV_per_atom": 0.56, "unenhanced_sommerfeld_coefficient_mJ_per_K2_per_mol_of_atoms": 1.33, "density_g_per_cm3": 7.88, "volume_Å3_per_atom": 18.61, "magnetic_order": "none", "dimensions_of_bonding": 3, "is_polar": false, "nearest_neighbours_Å": {"Pd–Ga": 2.5, "Y–Pd": 3.2}, "neighbours": {"Y": "8 Pd at 3.20 Å and 8 Ga at 3.42 Å", "Pd": "4 Ga at 2.50 Å, 1 Pd at 2.62 Å and 4 Y at 3.20 Å", "Ga": "4 Pd at 2.50 Å, 4 Ga at 2.92 Å and 4 Y at 3.42 Å [distorted cuboctahedron]"}, "lowest_mixture_of_other_formulas": [{"formula": "YPd3Ga2", "space_group": "P6_3/mmc", "share_of_atoms": 0.6, "formation_energy_eV_per_atom": -0.853, "structure_is_from": "Alexandria"}, {"formula": "YPdGa2", "space_group": "Cmcm", "share_of_atoms": 0.4, "formation_energy_eV_per_atom": -0.857, "structure_is_from": "the Materials Project"}], "energy_above_that_mixture_meV_per_atom": 97}, "structure": {"cell": {"a": 4.131, "c": 10.904}, "sites": [["Y", "2a", 0, 0, 0], ["Pd", "4e", 0, 0, 0.3799], ["Ga", "4d", 0, 0.5, 0.25]], "relaxed_in": "r²SCAN", "before_relaxation": {"source": "a calculated one from the Alexandria database", "space_group": "I4/mmm", "cell": {"a": 4.022, "c": 11.739}, "sites": [["Y", "2a", 0, 0, 0], ["Pd", "4e", 0, 0, 0.3857], ["Ga", "4d", 0, 0.5, 0.25]]}}, "notes_on_the_results": {"notes": ["Another structure of this formula, one built by analogy with a form of CePd₂Ga₂, in space group P4/nmm, lies 79 meV per atom below the crystal. That structure has a formation energy of −0.836 eV per atom and 18.3 Å³ per atom, and is listed with 10 atoms in its primitive cell. On its own mesh of k-points, that structure's gap is zero in r²SCAN.", "No lower state came from starting with parallel or opposed spins."]}, "run_times": {"relaxation_and_ground_state": ["The learned potential PET-MAD, first guess at the structure, which DFT may not use (5 atoms): 18 s on 4 vCPUs (AMD EPYC).", "r²SCAN single point, 10 runs: from 6 s (5 atoms, 100 k-points, spin-polarised) to 21 s (10 atoms, 200 k-points, spin-polarised, light settings) on 4 vCPUs (AMD EPYC), summing to 92 s.", "r²SCAN single point (10 atoms, 288 k-points, spin-polarised, light settings): 14 s on 16 vCPUs (AMD EPYC).", "r²SCAN relaxation, 2 runs (5 atoms, 6 steps): 14 s (400 k-points) and 22 s (864 k-points) on 4 vCPUs (AMD EPYC).", "r²SCAN single point with band energies (5 atoms, 512 k-points, bands at 210 k-points): 14 s on 4 vCPUs (AMD EPYC).", "Together these used 14 vCPU-minutes."]}}